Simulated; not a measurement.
{"formula": "CsLi2P", "space_group": "Pmmn", "property": "relaxed structure and formation energy", "method": {"name": "r²SCAN+rVV10", "program": "dft"}, "notes": ["A learned potential took the relaxation's first steps, and DFT finished it. No distortion of lower symmetry was looked for, except any that an order of spins or orbitals brings, so the crystal may be unstable against one.", "The hull is built from a list of measured and predicted phases of these elements, in the same method. Most of those were relaxed by a learned potential and then loosely by DFT, which in a few left the potential's cell as it was.", "The formation energy is relative to bcc Cs, bcc Li and black P (measured enthalpies usually start from red P or else from white P, which lies higher).", "Our list of phases has no other structure of this formula, so none was compared.", "The gap in r²SCAN+rVV10 is typically 20 to 30% too narrow, by our tests."], "structure": {"origin_choice": 2, "cell": {"a": 4.348, "b": 6.85, "c": 6.62}, "sites": [["Cs", "2a", 0.25, 0.25, 0.0905], ["Li", "4e", 0.25, 0.065, 0.5759], ["P", "2b", 0.25, 0.75, 0.3783]], "relaxed_in": "r²SCAN+rVV10", "before_relaxation": {"source": "a calculated one, made by putting other elements into a structure from the Materials Project or the Crystallography Open Database and relaxing it with the learned potential PET-OMat", "space_group": "Pmmn", "origin_choice": 2, "cell": {"a": 4.371, "b": 6.955, "c": 6.639}, "sites": [["Cs", "2a", 0.25, 0.25, 0.0927], ["Li", "4e", 0.25, 0.0669, 0.5736], ["P", "2b", 0.25, 0.75, 0.3859]]}}, "values": {"formation_energy_eV_per_atom": -0.665, "energy_above_hull_meV_per_atom": 0, "cohesive_energy_eV_per_atom": 2.56, "band_gap_eV": 1.33, "gap_is_direct": true, "least_direct_gap_eV": 1.33, "density_g_per_cm3": 2.99, "volume_Å3_per_atom": 24.64, "magnetic_order": "none", "dimensions_of_bonding": 3, "is_polar": false, "nearest_neighbours_Å": {"Li–P": 2.52, "Cs–Li": 3.45}, "neighbours": {"Cs": "8 Li (2 at 3.45, 2 at 3.64 and 4 at 3.78 Å), 6 P (2 at 3.79, 2 at 3.92 and 2 at 4.13 Å) and 6 Cs (4 at 4.23 and 2 at 4.35 Å)", "Li": "3 P (1 at 2.52 and 2 at 2.53 Å), 3 Li (1 at 2.54 and 2 at 2.55 Å) and 4 Cs (1 at 3.45, 1 at 3.64 and 2 at 3.78 Å)", "P": "6 Li (2 at 2.52 and 4 at 2.53 Å) and 4 Cs (2 at 3.79 and 2 at 3.92 Å)"}, "lowest_mixture_of_other_formulas": [{"formula": "Li3P", "space_group": "P6_3/mmc", "share_of_atoms": 0.5, "formation_energy_eV_per_atom": -0.792, "structure_is_from": "the Materials Project"}, {"formula": "Cs2LiP", "space_group": "Cmcm", "share_of_atoms": 0.5, "formation_energy_eV_per_atom": -0.517, "structure_is_from": "Alexandria"}], "energy_above_that_mixture_meV_per_atom": -10}, "notes_on_the_results": {"notes": ["Through its 3 P, Li shares edges with 3 Li, and corners with 9 Li (Li–P–Li 111 to 166°). That count leaves out Cs.", "The relaxed crystal is itself among the listed phases, one from Alexandria.", "No moments survive from a start with parallel spins.", "The band gap is direct, at Γ."], "on_the_method": {"known_error": "On compounds with a large volume per atom in our tests, it missed measured formation enthalpies by 0.06 eV per atom and volumes by 1.7% on average. Its competing phases and elements may have used any of our builds. Put on one zero, their energies agreed within 0.13 meV per atom in nine of ten, but about one magnetic run in fifty ended in another state."}}, "run_times": {"relaxation_and_ground_state": ["The learned potential PET-MAD, first guess at the structure, which DFT may not use (8 atoms): 19 s on 4 vCPUs (Intel Xeon).", "r²SCAN+rVV10 single point, 2 runs (8 atoms): 11 s (192 k-points) and 14 s (48 k-points, spin-polarised) on 4 vCPUs (Intel Xeon).", "r²SCAN+rVV10 relaxation (8 atoms, 48 k-points, 6 steps): 13 s on 4 vCPUs (Intel Xeon).", "r²SCAN+rVV10 single point with band energies, 2 runs (8 atoms, 48 k-points): 7 s (bands at 4 k-points) and 15 s (bands at 87 k-points) on 4 vCPUs (Intel Xeon).", "Together these used 5.3 vCPU-minutes."]}}